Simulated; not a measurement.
{"series": "On the (111) face of a fluorite difluoride, a metal atom takes 1 Cl in exchange for the surface's halide", "what_changes": "the compound", "about": "These values are gathered from the members' own records, and the series may have further members that aren't given here. A pair of members is compared in the methods that have both. The methods disagree on it if two put it in opposite orders, each by more than any stated margin, and it's otherwise too close to tell if one is within that margin. Signs are counted likewise. A percentage is null where the mean size is within the margin. Agreement between methods doesn't show that they're right.", "quantities": [{"quantity": "the energy to take up the last ligand from its acid, in eV", "methods_and_checks": ["A model of a step in thermal atomic layer etching. Materials and reagents are varied systematically, so this pair needn't be a known or workable etch. Each value is the energy of its equation's right side less the left, so a large positive one is a very unfavourable step. What isn't in square brackets is a gas. Each gas is the one written molecule, though some would condense or form dimers, as those of Al and Ga do strongly. Plane-wave PAW DFT, with no zero-point terms. Learned potentials proposed the structures, r²SCAN+rVV10 converged them, and any other method is a single point on those. RPBE has no dispersion term, so can put a state that dispersion binds, as it does a large adsorbed molecule, far too high. This sort missed our check against the temperatures at which chlorosilanes and TiCl₄ begin to etch fluoride powders, which tests only an order. Over 17 cases, the energy of an atom's whole removal from one flat face in r²SCAN+rVV10 put 28 of 38 like pairs (74%) in the measured order, where the mark was 75% and chance gives 50%. Those cases rest on seven slabs, and no other ligand or sort of surface was tested. With two or more ligands on the atom, one search alone can miss a far lower form. "], "members": [{"member": "BaF₂", "note": "[surface] + HCl → [Ba with 1 Cl] + HF.", "r²SCAN+rVV10": -0.29, "HSE06-D3(BJ)": -0.45, "rev-vdW-DF2": -0.22, "RPBE": -0.12, "ωB97M-V": -0.33}, {"member": "CaF₂", "note": "[surface] + HCl → [Ca with 1 Cl] + HF.", "r²SCAN+rVV10": -0.19, "HSE06-D3(BJ)": -0.33, "rev-vdW-DF2": -0.11, "RPBE": 0.01, "ωB97M-V": -0.2}, {"member": "CdF₂", "note": "[surface] + HCl → [Cd with 1 Cl] + HF.", "r²SCAN+rVV10": -0.76, "HSE06-D3(BJ)": -0.91, "rev-vdW-DF2": -0.73, "RPBE": -0.52, "ωB97M-V": -0.76}, {"member": "PbF₂", "note": "[surface] + HCl → [Pb with 1 Cl] + HF. With 1 Cl, 1 of the surface's own F has gone to a new site, and that state's energy includes this, on which the methods can differ much. With a first anionic ligand this site rebuilds locally, which in three cases gained only 0.1 to 0.2 eV in r²SCAN+rVV10. The other methods probably differ mostly over that, and not over the exchange. The vacancy rebuilds likewise. The whole face can rebuild to a lower form. Its own record lists a doubt.", "r²SCAN+rVV10": -0.44, "HSE06-D3(BJ)": -0.26, "rev-vdW-DF2": 0.1, "RPBE": 0.78, "ωB97M-V": -0.42}], "agreement": {"margin": 0.03, "all methods but RPBE": {"on_each_member's_sign": {"agree": 3, "disagree": 1}, "on_each_pair's_order": {"agree": 4, "disagree": 2}}, "all methods": {"on_each_member's_sign": {"agree": 2, "disagree": 1, "too_close_to_tell": 1}, "on_each_pair's_order": {"agree": 4, "disagree": 2}}, "HSE06-D3(BJ) against r²SCAN+rVV10": {"on_each_member's_sign": {"agree": 4, "disagree": 0}, "on_each_pair's_order": {"agree": 4, "disagree": 2}, "mean_difference": -0.0675, "mean_absolute_difference_as_percent_of_the_mean_size": 37.5, "mean_absolute_difference_in_changes_between_members_as_percent_of_their_mean_size": 55.4}, "rev-vdW-DF2 against r²SCAN+rVV10": {"on_each_member's_sign": {"agree": 3, "disagree": 1}, "on_each_pair's_order": {"agree": 4, "disagree": 2}, "mean_difference": 0.18, "mean_absolute_difference_as_percent_of_the_mean_size": 42.9, "mean_absolute_difference_in_changes_between_members_as_percent_of_their_mean_size": 82.8}, "ωB97M-V against r²SCAN+rVV10": {"on_each_member's_sign": {"agree": 4, "disagree": 0}, "on_each_pair's_order": {"agree": 6, "disagree": 0}, "mean_difference": -0.0075, "mean_absolute_difference_as_percent_of_the_mean_size": 4.2, "mean_absolute_difference_in_changes_between_members_as_percent_of_their_mean_size": 10.2}, "RPBE against r²SCAN+rVV10": {"on_each_member's_sign": {"agree": 2, "disagree": 1, "too_close_to_tell": 1}, "on_each_pair's_order": {"agree": 4, "disagree": 2}, "mean_difference": 0.458, "mean_absolute_difference_as_percent_of_the_mean_size": 108.9, "mean_absolute_difference_in_changes_between_members_as_percent_of_their_mean_size": 171.5}}}, {"quantity": "the energy for the atom to leave with its ligands, in eV", "methods_and_checks": ["A model of a step in thermal atomic layer etching. Materials and reagents are varied systematically, so this pair needn't be a known or workable etch. Each value is the energy of its equation's right side less the left, so a large positive one is a very unfavourable step. What isn't in square brackets is a gas. Each gas is the one written molecule, though some would condense or form dimers, as those of Al and Ga do strongly. Plane-wave PAW DFT, with no zero-point terms. Learned potentials proposed the structures, r²SCAN+rVV10 converged them, and any other method is a single point on those. RPBE has no dispersion term, so can put a state that dispersion binds, as it does a large adsorbed molecule, far too high. This sort missed our check against the temperatures at which chlorosilanes and TiCl₄ begin to etch fluoride powders, which tests only an order. Over 17 cases, the energy of an atom's whole removal from one flat face in r²SCAN+rVV10 put 28 of 38 like pairs (74%) in the measured order, where the mark was 75% and chance gives 50%. Those cases rest on seven slabs, and no other ligand or sort of surface was tested. With two or more ligands on the atom, one search alone can miss a far lower form. "], "members": [{"member": "BaF₂", "note": "[Ba with 1 Cl] → [vacancy] + BaFCl.", "r²SCAN+rVV10": 5.99, "HSE06-D3(BJ)": 5.97, "rev-vdW-DF2": 5.52, "RPBE": 4.2, "ωB97M-V": 6.19}, {"member": "CaF₂", "note": "[Ca with 1 Cl] → [vacancy] + CaFCl.", "r²SCAN+rVV10": 6.48, "HSE06-D3(BJ)": 6.46, "rev-vdW-DF2": 5.86, "RPBE": 4.54, "ωB97M-V": 6.56}, {"member": "CdF₂", "note": "[Cd with 1 Cl] → [vacancy] + CdFCl.", "r²SCAN+rVV10": 4.71, "HSE06-D3(BJ)": 4.2, "rev-vdW-DF2": 3.72, "RPBE": 2.16, "ωB97M-V": 4.61}, {"member": "PbF₂", "note": "[Pb with 1 Cl] → [vacancy] + PbFCl. With 1 Cl, 1 of the surface's own F has gone to a new site, and that state's energy includes this, on which the methods can differ much. With a first anionic ligand this site rebuilds locally, which in three cases gained only 0.1 to 0.2 eV in r²SCAN+rVV10. The other methods probably differ mostly over that, and not over the exchange. The vacancy rebuilds likewise. The whole face can rebuild to a lower form. Its own record lists a doubt.", "r²SCAN+rVV10": 2.9, "HSE06-D3(BJ)": 2.98, "rev-vdW-DF2": 2.85, "RPBE": 1.8, "ωB97M-V": 2.92}], "agreement": {"margin": 0.03, "all methods but RPBE": {"on_each_member's_sign": {"agree": 4, "disagree": 0}, "on_each_pair's_order": {"agree": 6, "disagree": 0}}, "all methods": {"on_each_member's_sign": {"agree": 4, "disagree": 0}, "on_each_pair's_order": {"agree": 6, "disagree": 0}}, "HSE06-D3(BJ) against r²SCAN+rVV10": {"on_each_member's_sign": {"agree": 4, "disagree": 0}, "on_each_pair's_order": {"agree": 6, "disagree": 0}, "mean_difference": -0.118, "mean_absolute_difference_as_percent_of_the_mean_size": 3.1, "mean_absolute_difference_in_changes_between_members_as_percent_of_their_mean_size": 14.7}, "rev-vdW-DF2 against r²SCAN+rVV10": {"on_each_member's_sign": {"agree": 4, "disagree": 0}, "on_each_pair's_order": {"agree": 6, "disagree": 0}, "mean_difference": -0.533, "mean_absolute_difference_as_percent_of_the_mean_size": 10.6, "mean_absolute_difference_in_changes_between_members_as_percent_of_their_mean_size": 24.7}, "ωB97M-V against r²SCAN+rVV10": {"on_each_member's_sign": {"agree": 4, "disagree": 0}, "on_each_pair's_order": {"agree": 6, "disagree": 0}, "mean_difference": 0.05, "mean_absolute_difference_as_percent_of_the_mean_size": 2.0, "mean_absolute_difference_in_changes_between_members_as_percent_of_their_mean_size": 8.0}, "RPBE against r²SCAN+rVV10": {"on_each_member's_sign": {"agree": 4, "disagree": 0}, "on_each_pair's_order": {"agree": 6, "disagree": 0}, "mean_difference": -1.84, "mean_absolute_difference_as_percent_of_the_mean_size": 36.8, "mean_absolute_difference_in_changes_between_members_as_percent_of_their_mean_size": 37.4}}}, {"quantity": "the energy of the whole removal from this site, in eV", "methods_and_checks": ["A model of a step in thermal atomic layer etching. Materials and reagents are varied systematically, so this pair needn't be a known or workable etch. Each value is the energy of its equation's right side less the left, so a large positive one is a very unfavourable step. What isn't in square brackets is a gas. Each gas is the one written molecule, though some would condense or form dimers, as those of Al and Ga do strongly. Plane-wave PAW DFT, with no zero-point terms. Learned potentials proposed the structures, r²SCAN+rVV10 converged them, and any other method is a single point on those. RPBE has no dispersion term, so can put a state that dispersion binds, as it does a large adsorbed molecule, far too high. This sort missed our check against the temperatures at which chlorosilanes and TiCl₄ begin to etch fluoride powders, which tests only an order. Over 17 cases, the energy of an atom's whole removal from one flat face in r²SCAN+rVV10 put 28 of 38 like pairs (74%) in the measured order, where the mark was 75% and chance gives 50%. Those cases rest on seven slabs, and no other ligand or sort of surface was tested. With two or more ligands on the atom, one search alone can miss a far lower form. "], "members": [{"member": "BaF₂", "note": "[surface] + HCl → [vacancy] + BaFCl + HF.", "r²SCAN+rVV10": 5.7, "HSE06-D3(BJ)": 5.52, "rev-vdW-DF2": 5.3, "RPBE": 4.08, "ωB97M-V": 5.87}, {"member": "CaF₂", "note": "[surface] + HCl → [vacancy] + CaFCl + HF.", "r²SCAN+rVV10": 6.29, "HSE06-D3(BJ)": 6.13, "rev-vdW-DF2": 5.75, "RPBE": 4.55, "ωB97M-V": 6.36}, {"member": "CdF₂", "note": "[surface] + HCl → [vacancy] + CdFCl + HF.", "r²SCAN+rVV10": 3.94, "HSE06-D3(BJ)": 3.29, "rev-vdW-DF2": 2.99, "RPBE": 1.64, "ωB97M-V": 3.84}, {"member": "PbF₂", "note": "[surface] + HCl → [vacancy] + PbFCl + HF. With a first anionic ligand this site rebuilds locally, which in three cases gained only 0.1 to 0.2 eV in r²SCAN+rVV10. The other methods probably differ mostly over that, and not over the exchange. The vacancy rebuilds likewise. The whole face can rebuild to a lower form. Its own record lists a doubt.", "r²SCAN+rVV10": 2.45, "HSE06-D3(BJ)": 2.73, "rev-vdW-DF2": 2.95, "RPBE": 2.57, "ωB97M-V": 2.5}], "agreement": {"margin": 0.03, "all methods but RPBE": {"on_each_member's_sign": {"agree": 4, "disagree": 0}, "on_each_pair's_order": {"agree": 6, "disagree": 0}}, "all methods": {"on_each_member's_sign": {"agree": 4, "disagree": 0}, "on_each_pair's_order": {"agree": 5, "disagree": 1}}, "HSE06-D3(BJ) against r²SCAN+rVV10": {"on_each_member's_sign": {"agree": 4, "disagree": 0}, "on_each_pair's_order": {"agree": 6, "disagree": 0}, "mean_difference": -0.178, "mean_absolute_difference_as_percent_of_the_mean_size": 6.9, "mean_absolute_difference_in_changes_between_members_as_percent_of_their_mean_size": 21.2}, "rev-vdW-DF2 against r²SCAN+rVV10": {"on_each_member's_sign": {"agree": 4, "disagree": 0}, "on_each_pair's_order": {"agree": 6, "disagree": 0}, "mean_difference": -0.348, "mean_absolute_difference_as_percent_of_the_mean_size": 13.0, "mean_absolute_difference_in_changes_between_members_as_percent_of_their_mean_size": 33.8}, "ωB97M-V against r²SCAN+rVV10": {"on_each_member's_sign": {"agree": 4, "disagree": 0}, "on_each_pair's_order": {"agree": 6, "disagree": 0}, "mean_difference": 0.0475, "mean_absolute_difference_as_percent_of_the_mean_size": 2.1, "mean_absolute_difference_in_changes_between_members_as_percent_of_their_mean_size": 6.3}, "RPBE against r²SCAN+rVV10": {"on_each_member's_sign": {"agree": 4, "disagree": 0}, "on_each_pair's_order": {"agree": 5, "disagree": 1}, "mean_difference": -1.39, "mean_absolute_difference_as_percent_of_the_mean_size": 31.4, "mean_absolute_difference_in_changes_between_members_as_percent_of_their_mean_size": 55.6}}}, {"quantity": "the energy of the whole removal from the bulk crystal, in eV", "methods_and_checks": ["A model of a step in thermal atomic layer etching. Materials and reagents are varied systematically, so this pair needn't be a known or workable etch. Each value is the energy of its equation's right side less the left, so a large positive one is a very unfavourable step. What isn't in square brackets is a gas. Each gas is the one written molecule, though some would condense or form dimers, as those of Al and Ga do strongly. Plane-wave PAW DFT, with no zero-point terms. Learned potentials proposed the structures, r²SCAN+rVV10 converged them, and any other method is a single point on those. RPBE has no dispersion term, so can put a state that dispersion binds, as it does a large adsorbed molecule, far too high. This sort missed our check against the temperatures at which chlorosilanes and TiCl₄ begin to etch fluoride powders, which tests only an order. Over 17 cases, the energy of an atom's whole removal from one flat face in r²SCAN+rVV10 put 28 of 38 like pairs (74%) in the measured order, where the mark was 75% and chance gives 50%. Those cases rest on seven slabs, and no other ligand or sort of surface was tested. With two or more ligands on the atom, one search alone can miss a far lower form. "], "members": [{"member": "BaF₂", "note": "[Ba's share of the crystal] + HCl → BaFCl + HF.", "r²SCAN+rVV10": 3.76, "HSE06-D3(BJ)": 3.67, "rev-vdW-DF2": 3.49, "RPBE": 2.57, "ωB97M-V": 3.82}, {"member": "CaF₂", "note": "[Ca's share of the crystal] + HCl → CaFCl + HF.", "r²SCAN+rVV10": 4.35, "HSE06-D3(BJ)": 4.24, "rev-vdW-DF2": 3.96, "RPBE": 2.99, "ωB97M-V": 4.3}, {"member": "CdF₂", "note": "[Cd's share of the crystal] + HCl → CdFCl + HF.", "r²SCAN+rVV10": 2.47, "HSE06-D3(BJ)": 2.02, "rev-vdW-DF2": 1.74, "RPBE": 0.73, "ωB97M-V": 2.33}, {"member": "PbF₂", "note": "[Pb's share of the crystal] + HCl → PbFCl + HF. Its own record lists a doubt.", "r²SCAN+rVV10": 2.19, "HSE06-D3(BJ)": 1.99, "rev-vdW-DF2": 1.92, "RPBE": 1.04, "ωB97M-V": 2.12}], "agreement": {"margin": 0.03, "all methods but RPBE": {"on_each_member's_sign": {"agree": 4, "disagree": 0}, "on_each_pair's_order": {"agree": 5, "disagree": 1}}, "all methods": {"on_each_member's_sign": {"agree": 4, "disagree": 0}, "on_each_pair's_order": {"agree": 5, "disagree": 1}}, "HSE06-D3(BJ) against r²SCAN+rVV10": {"on_each_member's_sign": {"agree": 4, "disagree": 0}, "on_each_pair's_order": {"agree": 5, "disagree": 0, "too_close_to_tell": 1}, "mean_difference": -0.212, "mean_absolute_difference_as_percent_of_the_mean_size": 6.7, "mean_absolute_difference_in_changes_between_members_as_percent_of_their_mean_size": 15.1}, "rev-vdW-DF2 against r²SCAN+rVV10": {"on_each_member's_sign": {"agree": 4, "disagree": 0}, "on_each_pair's_order": {"agree": 5, "disagree": 1}, "mean_difference": -0.415, "mean_absolute_difference_as_percent_of_the_mean_size": 13.0, "mean_absolute_difference_in_changes_between_members_as_percent_of_their_mean_size": 19.3}, "ωB97M-V against r²SCAN+rVV10": {"on_each_member's_sign": {"agree": 4, "disagree": 0}, "on_each_pair's_order": {"agree": 6, "disagree": 0}, "mean_difference": -0.05, "mean_absolute_difference_as_percent_of_the_mean_size": 2.5, "mean_absolute_difference_in_changes_between_members_as_percent_of_their_mean_size": 8.0}, "RPBE against r²SCAN+rVV10": {"on_each_member's_sign": {"agree": 4, "disagree": 0}, "on_each_pair's_order": {"agree": 5, "disagree": 1}, "mean_difference": -1.36, "mean_absolute_difference_as_percent_of_the_mean_size": 42.6, "mean_absolute_difference_in_changes_between_members_as_percent_of_their_mean_size": 25.0}}}, {"quantity": "the energy to take up the last ligand from another reagent, in eV", "methods_and_checks": ["A model of a step in thermal atomic layer etching. Materials and reagents are varied systematically, so this pair needn't be a known or workable etch. Each value is the energy of its equation's right side less the left, so a large positive one is a very unfavourable step. What isn't in square brackets is a gas. Each gas is the one written molecule, though some would condense or form dimers, as those of Al and Ga do strongly. Plane-wave PAW DFT, with no zero-point terms. Learned potentials proposed the structures, r²SCAN+rVV10 converged them, and any other method is a single point on those. RPBE has no dispersion term, so can put a state that dispersion binds, as it does a large adsorbed molecule, far too high. This sort missed our check against the temperatures at which chlorosilanes and TiCl₄ begin to etch fluoride powders, which tests only an order. Over 17 cases, the energy of an atom's whole removal from one flat face in r²SCAN+rVV10 put 28 of 38 like pairs (74%) in the measured order, where the mark was 75% and chance gives 50%. Those cases rest on seven slabs, and no other ligand or sort of surface was tested. With two or more ligands on the atom, one search alone can miss a far lower form. "], "members": [{"member": "BaF₂", "note": "[surface] + SiCl₄ → [Ba with 1 Cl] + SiFCl₃.", "r²SCAN+rVV10": -0.83, "HSE06-D3(BJ)": -0.88, "rev-vdW-DF2": -0.7, "RPBE": -0.59, "ωB97M-V": -0.85}, {"member": "CaF₂", "note": "[surface] + SiCl₄ → [Ca with 1 Cl] + SiFCl₃.", "r²SCAN+rVV10": -0.73, "HSE06-D3(BJ)": -0.76, "rev-vdW-DF2": -0.59, "RPBE": -0.45, "ωB97M-V": -0.72}, {"member": "CdF₂", "note": "[surface] + SiCl₄ → [Cd with 1 Cl] + SiFCl₃.", "r²SCAN+rVV10": -1.31, "HSE06-D3(BJ)": -1.34, "rev-vdW-DF2": -1.21, "RPBE": -0.98, "ωB97M-V": -1.29}, {"member": "PbF₂", "note": "[surface] + SiCl₄ → [Pb with 1 Cl] + SiFCl₃. With 1 Cl, 1 of the surface's own F has gone to a new site, and that state's energy includes this, on which the methods can differ much. With a first anionic ligand this site rebuilds locally, which in three cases gained only 0.1 to 0.2 eV in r²SCAN+rVV10. The other methods probably differ mostly over that, and not over the exchange. The vacancy rebuilds likewise. The whole face can rebuild to a lower form. Its own record lists a doubt.", "r²SCAN+rVV10": -0.98, "HSE06-D3(BJ)": -0.69, "rev-vdW-DF2": -0.38, "RPBE": 0.31, "ωB97M-V": -0.94}], "agreement": {"margin": 0.03, "all methods but RPBE": {"on_each_member's_sign": {"agree": 4, "disagree": 0}, "on_each_pair's_order": {"agree": 4, "disagree": 2}}, "all methods": {"on_each_member's_sign": {"agree": 3, "disagree": 1}, "on_each_pair's_order": {"agree": 4, "disagree": 2}}, "HSE06-D3(BJ) against r²SCAN+rVV10": {"on_each_member's_sign": {"agree": 4, "disagree": 0}, "on_each_pair's_order": {"agree": 4, "disagree": 2}, "mean_difference": 0.045, "mean_absolute_difference_as_percent_of_the_mean_size": 10.4, "mean_absolute_difference_in_changes_between_members_as_percent_of_their_mean_size": 54.0}, "rev-vdW-DF2 against r²SCAN+rVV10": {"on_each_member's_sign": {"agree": 4, "disagree": 0}, "on_each_pair's_order": {"agree": 4, "disagree": 2}, "mean_difference": 0.243, "mean_absolute_difference_as_percent_of_the_mean_size": 25.2, "mean_absolute_difference_in_changes_between_members_as_percent_of_their_mean_size": 79.9}, "ωB97M-V against r²SCAN+rVV10": {"on_each_member's_sign": {"agree": 4, "disagree": 0}, "on_each_pair's_order": {"agree": 6, "disagree": 0}, "mean_difference": 0.0125, "mean_absolute_difference_as_percent_of_the_mean_size": 2.3, "mean_absolute_difference_in_changes_between_members_as_percent_of_their_mean_size": 10.1}, "RPBE against r²SCAN+rVV10": {"on_each_member's_sign": {"agree": 3, "disagree": 1}, "on_each_pair's_order": {"agree": 4, "disagree": 2}, "mean_difference": 0.535, "mean_absolute_difference_as_percent_of_the_mean_size": 55.6, "mean_absolute_difference_in_changes_between_members_as_percent_of_their_mean_size": 169.3}}}, {"quantity": "the energy of the whole removal from this site by that reagent, in eV", "methods_and_checks": ["A model of a step in thermal atomic layer etching. Materials and reagents are varied systematically, so this pair needn't be a known or workable etch. Each value is the energy of its equation's right side less the left, so a large positive one is a very unfavourable step. What isn't in square brackets is a gas. Each gas is the one written molecule, though some would condense or form dimers, as those of Al and Ga do strongly. Plane-wave PAW DFT, with no zero-point terms. Learned potentials proposed the structures, r²SCAN+rVV10 converged them, and any other method is a single point on those. RPBE has no dispersion term, so can put a state that dispersion binds, as it does a large adsorbed molecule, far too high. This sort missed our check against the temperatures at which chlorosilanes and TiCl₄ begin to etch fluoride powders, which tests only an order. Over 17 cases, the energy of an atom's whole removal from one flat face in r²SCAN+rVV10 put 28 of 38 like pairs (74%) in the measured order, where the mark was 75% and chance gives 50%. Those cases rest on seven slabs, and no other ligand or sort of surface was tested. With two or more ligands on the atom, one search alone can miss a far lower form. "], "members": [{"member": "BaF₂", "note": "[surface] + SiCl₄ → [vacancy] + BaFCl + SiFCl₃.", "r²SCAN+rVV10": 5.16, "HSE06-D3(BJ)": 5.09, "rev-vdW-DF2": 4.82, "RPBE": 3.62, "ωB97M-V": 5.35}, {"member": "CaF₂", "note": "[surface] + SiCl₄ → [vacancy] + CaFCl + SiFCl₃.", "r²SCAN+rVV10": 5.75, "HSE06-D3(BJ)": 5.69, "rev-vdW-DF2": 5.27, "RPBE": 4.09, "ωB97M-V": 5.84}, {"member": "CdF₂", "note": "[surface] + SiCl₄ → [vacancy] + CdFCl + SiFCl₃.", "r²SCAN+rVV10": 3.4, "HSE06-D3(BJ)": 2.85, "rev-vdW-DF2": 2.51, "RPBE": 1.18, "ωB97M-V": 3.32}, {"member": "PbF₂", "note": "[surface] + SiCl₄ → [vacancy] + PbFCl + SiFCl₃. With a first anionic ligand this site rebuilds locally, which in three cases gained only 0.1 to 0.2 eV in r²SCAN+rVV10. The other methods probably differ mostly over that, and not over the exchange. The vacancy rebuilds likewise. The whole face can rebuild to a lower form. Its own record lists a doubt.", "r²SCAN+rVV10": 1.91, "HSE06-D3(BJ)": 2.29, "rev-vdW-DF2": 2.47, "RPBE": 2.11, "ωB97M-V": 1.97}], "agreement": {"margin": 0.03, "all methods but RPBE": {"on_each_member's_sign": {"agree": 4, "disagree": 0}, "on_each_pair's_order": {"agree": 6, "disagree": 0}}, "all methods": {"on_each_member's_sign": {"agree": 4, "disagree": 0}, "on_each_pair's_order": {"agree": 5, "disagree": 1}}, "HSE06-D3(BJ) against r²SCAN+rVV10": {"on_each_member's_sign": {"agree": 4, "disagree": 0}, "on_each_pair's_order": {"agree": 6, "disagree": 0}, "mean_difference": -0.075, "mean_absolute_difference_as_percent_of_the_mean_size": 6.5, "mean_absolute_difference_in_changes_between_members_as_percent_of_their_mean_size": 21.1}, "rev-vdW-DF2 against r²SCAN+rVV10": {"on_each_member's_sign": {"agree": 4, "disagree": 0}, "on_each_pair's_order": {"agree": 6, "disagree": 0}, "mean_difference": -0.288, "mean_absolute_difference_as_percent_of_the_mean_size": 14.0, "mean_absolute_difference_in_changes_between_members_as_percent_of_their_mean_size": 33.8}, "ωB97M-V against r²SCAN+rVV10": {"on_each_member's_sign": {"agree": 4, "disagree": 0}, "on_each_pair's_order": {"agree": 6, "disagree": 0}, "mean_difference": 0.065, "mean_absolute_difference_as_percent_of_the_mean_size": 2.6, "mean_absolute_difference_in_changes_between_members_as_percent_of_their_mean_size": 6.3}, "RPBE against r²SCAN+rVV10": {"on_each_member's_sign": {"agree": 4, "disagree": 0}, "on_each_pair's_order": {"agree": 5, "disagree": 1}, "mean_difference": -1.3, "mean_absolute_difference_as_percent_of_the_mean_size": 34.6, "mean_absolute_difference_in_changes_between_members_as_percent_of_their_mean_size": 55.6}}}]}